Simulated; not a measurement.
{"material": "Pm-3m PrMg(100) on Fm-3m Au(100)", "family": "joints between two conductors", "design": {"substrate": "Au", "film": "PrMg", "fit": 1}, "method": "One abrupt interface between two stoichiometric slabs in vacuum, at 0 K, with the film strained to the substrate. Indices are on the axes of each space group's standard setting. Each crystal was relaxed beforehand in r²SCAN+rVV10 in VASP. The learned potential PET-MAD ranked its faces and endings, and with D3 chose the arrangement, and but for magnetic metals and some other magnets set the film's thinning and inner displacements and each slab's far face, which DFT holds as they are. r²SCAN+rVV10 in our DFT code (PAW, 480 eV, dipole correction) relaxed up to 6 Å on each side of the interface, and the same atoms of each slab alone, for up to three pairs of endings. The values are those of the pair with the highest work of separation less the cost of its two cuts, which is the potential's less what the bare slabs gain in DFT.", "check_against_measurements": {"summary": "The works were compared with published values for 30 pairs. The 6 pairs of solid elements, whose values rest on estimated surface energies, were 0.27 J/m² off (root mean square), but the 24 of a metal on a carbide, nitride or boride, mostly measured as liquid drops and then raised by 28% (the median by which the solid metals' calculated surface energies exceed their liquids' measured surface tensions), were 1.3 J/m² too high on average, and their differences hardly beat predicting none (1.15 against 1.26 J/m²). The work functions of 41 faces, nearly all of elements, were 0.31 eV off, and 0.11 eV too low on average. Works between other compounds, and the distance, are unchecked. About a fifth of the library was added after this comparison: most of its magnets, ordered alloys and semimetals, every crystal of over 24 atoms, and those with Pr, Nd or a noble gas.", "properties": {"work of separation": {"bar": "missed, with an error in a change of 1.18 J/m², against a bar of 0.45 and 1.44 for predicting no change", "least_change_taken_as_resolved": "1.45 J/m²"}, "contact potential": {"bar": "missed, with an error in a change of 0.41 eV, against a bar of 0.30 and 0.82 for predicting no change", "least_change_taken_as_resolved": "0.45 eV"}}}, "warnings": ["The 4f electrons of Pr are held in the core, as for a trivalent atom, by pslibrary's PAW files with an added f projector that was set by agreement with VASP.", "Nothing tests how far the two crystals would react in time, or whether this interface could be grown. Other faces, endings or oxygen contents can give very different values."], "caution": "Some of these results are doubtful; see the notes after them.", "substrate": {"formula": "Au", "space_group": "Fm-3m", "lattice_lengths_A": [4.112, 4.112, 4.112], "face": "(100)", "cells_in_the_ending": 1, "outer_planes_before_relaxing": "Au, Au at 2.1 Å", "bare_work_function_eV": 5.13}, "film": {"formula": "PrMg", "space_group": "Pm-3m", "lattice_lengths_A": [3.909, 3.909, 3.909], "face": "(100)", "cells_in_the_ending": 1, "outer_planes_before_relaxing": "Pr, Mg at 2.0 Å", "on_the_relaxed_bare_face": "each element's outermost atom lies at a depth of 0.0 Å for Pr and 1.8 Å for Mg", "note": "The lattice lengths are the unstrained crystal's, and the bare levels the strained film's.", "bare_work_function_eV": 2.58}, "fit": "5 cells of PrMg(100) on 9 of Au(100), with [02-1] along [011], in 76.1 Å² and 84 atoms; the film is strained by −0.2% and −0.2% in the plane and +0.3% along its normal", "values": {"work_of_separation_J_per_m2": 3.73, "shortest_distance_across_A": 2.69, "contact_potential_eV": -2.55}, "standard_errors": {}, "definitions": {"work_of_separation_J_per_m2": "The energy to part the interface into two relaxed slabs, with the film still strained.", "shortest_distance_across_A": "The shortest distance between an atom of the substrate and one of the film.", "contact_potential_eV": "The film's work function less the substrate's, on the bare faces that join."}, "search": ["the learned potential PET-MAD, with D3's dispersion, relaxed 32 placings of 2 pairs of endings, and has a work of separation of 3.03 J/m² for this one", "PrMg ends, before relaxing and in one cell of its face, in Pr, Mg at 2.0 Å", "the potential has no spin, and was given La in place of Pr"], "other_endings": ["in the same DFT with PrMg ending in Mg, Pr at 2.0 Å, which ranks 0.56 J/m² behind: contact potential −1.63 eV and work of separation 3.19 J/m², with a bare work function of 3.51 eV for PrMg and Mg–Au nearest across (its joined cell's furthest atom, of Au, moved 2.52 Å; less sure, for a rearranged joined cell, the start of a reaction or of mixing and a slab that may have changed form)"], "bonding": "shortest distance across 2.69 Å (Mg–Au, the film's atom first); contacts within 1.17 times their covalent radii and 0.7 Å of both atoms' shortest: Mg–Au 9.2 per nm² at 2.69–2.99 Å, Pr–Au 46.0 per nm² at 2.93–3.57 Å", "structure": {"cell_A": [[8.722, 0.0, 0.0], [0.0, 8.722, 0.0], [0.0, 0.0, 36.0]], "symbols": "Au Au Au Au Au Au Au Au Au Au Au Au Au Au Au Au Au Au Au Au Au Au Au Au Au Au Au Au Au Au Au Au Au Au Au Au Au Au Au Au Au Au Au Au Au Au Au Au Au Au Au Au Au Au Mg Pr Mg Pr Mg Pr Mg Pr Mg Pr Mg Pr Mg Pr Mg Pr Mg Pr Mg Pr Mg Pr Mg Pr Mg Pr Mg Pr Mg Pr", "substrate_atoms": 54, "positions_from_the_learned_potential_A": [[1.46, 1.45, 6.54], [0.0, 8.71, 8.57], [1.46, 1.46, 10.64], [0.04, 0.02, 12.71], [1.53, 1.59, 15.13], [0.12, 8.67, 17.0], [1.46, 4.35, 6.54], [0.0, 2.9, 8.57], [1.46, 4.36, 10.64], [0.05, 2.86, 12.71], [1.5, 4.36, 14.76], [8.26, 3.78, 18.37], [1.46, 7.26, 6.54], [0.0, 5.81, 8.57], [1.46, 7.27, 10.64], [0.0, 5.81, 12.72], [1.49, 7.31, 14.76], [8.54, 5.71, 16.43], [4.36, 1.45, 6.54], [2.91, 8.71, 8.57], [4.37, 1.46, 10.64], [2.89, 0.07, 12.73], [4.33, 1.54, 14.89], [2.94, 8.58, 17.0], [4.36, 4.35, 6.54], [2.91, 2.9, 8.57], [4.37, 4.36, 10.64], [2.91, 2.9, 12.76], [4.44, 4.45, 14.75], [3.06, 3.9, 17.06], [4.36, 7.26, 6.54], [2.91, 5.81, 8.57], [4.37, 7.27, 10.64], [2.9, 5.83, 12.68], [4.33, 7.33, 14.66], [4.51, 6.21, 17.18], [7.27, 1.45, 6.54], [5.82, 8.71, 8.57], [7.28, 1.46, 10.64], [5.82, 0.05, 12.69], [7.44, 1.41, 14.84], [5.78, 0.01, 16.83], [7.27, 4.35, 6.54], [5.82, 2.9, 8.57], [7.28, 4.36, 10.64], [5.8, 2.87, 12.68], [7.21, 4.21, 14.66], [5.99, 2.81, 16.84], [7.27, 7.26, 6.54], [5.82, 5.81, 8.57], [7.28, 7.27, 10.64], [5.83, 5.82, 12.66], [7.19, 7.32, 14.69], [7.08, 6.78, 18.5], [3.2, 5.17, 29.46], [4.06, 7.79, 27.42], [3.19, 5.18, 25.39], [4.25, 7.72, 23.27], [3.01, 5.02, 21.49], [4.4, 7.92, 19.77], [4.94, 1.68, 29.46], [5.81, 4.3, 27.42], [4.93, 1.69, 25.39], [5.85, 4.38, 23.38], [4.68, 1.92, 21.51], [5.4, 4.3, 19.31], [8.43, 3.43, 29.46], [0.58, 6.05, 27.42], [8.42, 3.43, 25.39], [0.61, 6.04, 23.53], [8.57, 3.75, 21.12], [1.53, 6.26, 18.68], [1.45, 8.66, 29.46], [2.32, 2.56, 27.42], [1.45, 8.66, 25.39], [2.18, 2.48, 23.42], [1.4, 8.53, 21.45], [1.99, 2.0, 18.87], [6.69, 6.92, 29.46], [7.55, 0.81, 27.42], [6.68, 6.92, 25.39], [7.45, 0.9, 23.28], [7.22, 6.77, 21.19], [7.31, 1.02, 19.36]], "relaxed_positions_A": [[1.46, 1.45, 6.54], [0.0, 8.71, 8.57], [1.46, 1.46, 10.64], [-0.02, 0.06, 12.66], [1.44, 1.6, 14.71], [-0.05, 9.0, 16.59], [1.46, 4.35, 6.54], [0.0, 2.9, 8.57], [1.46, 4.36, 10.64], [-0.02, 2.95, 12.68], [1.46, 4.42, 14.93], [11.47, 2.42, 20.41], [1.46, 7.26, 6.54], [0.0, 5.81, 8.57], [1.46, 7.27, 10.64], [-0.0, 5.82, 12.64], [1.43, 7.25, 14.62], [8.3, 3.36, 17.17], [4.36, 1.45, 6.54], [2.91, 8.71, 8.57], [4.37, 1.46, 10.64], [2.9, 0.03, 12.66], [4.26, 1.59, 14.71], [2.73, 8.54, 16.78], [4.36, 4.35, 6.54], [2.91, 2.9, 8.57], [4.37, 4.36, 10.64], [2.89, 2.96, 12.67], [4.31, 4.39, 14.9], [3.63, 5.78, 18.03], [4.36, 7.26, 6.54], [2.91, 5.81, 8.57], [4.37, 7.27, 10.64], [2.91, 5.79, 12.68], [4.27, 7.22, 14.68], [5.97, 5.81, 16.61], [7.27, 1.45, 6.54], [5.82, 8.71, 8.57], [7.28, 1.46, 10.64], [5.8, 0.04, 12.69], [7.18, 1.63, 14.73], [5.61, 0.08, 16.5], [7.27, 4.35, 6.54], [5.82, 2.9, 8.57], [7.28, 4.36, 10.64], [5.79, 2.96, 12.69], [7.32, 4.41, 14.72], [5.83, 2.06, 18.37], [7.27, 7.26, 6.54], [5.82, 5.81, 8.57], [7.28, 7.27, 10.64], [5.81, 5.84, 12.69], [7.32, 7.31, 14.67], [7.08, 7.61, 18.53], [3.73, 5.58, 29.33], [4.59, 8.2, 27.29], [3.72, 5.59, 25.27], [4.66, 8.05, 23.25], [3.14, 5.33, 20.77], [4.23, 8.39, 19.36], [5.47, 2.09, 29.33], [6.34, 4.71, 27.29], [5.46, 2.1, 25.27], [6.29, 4.76, 23.24], [5.51, 2.1, 21.19], [6.29, 4.78, 19.37], [8.96, 3.84, 29.33], [1.1, 6.46, 27.29], [8.95, 3.84, 25.27], [1.09, 6.43, 23.43], [9.09, 3.96, 21.35], [0.67, 6.13, 17.33], [1.98, 9.07, 29.33], [2.85, 2.97, 27.29], [1.98, 9.07, 25.27], [2.93, 2.97, 23.37], [1.89, 8.96, 21.73], [2.91, 2.87, 17.23], [7.21, 7.33, 29.33], [8.08, 1.22, 27.29], [7.21, 7.33, 25.27], [7.98, 1.31, 23.37], [7.5, 7.41, 21.18], [8.68, 1.34, 19.34]], "largest_force_eV_per_A": 0.059}, "notes_on_the_results": {"warnings": ["The joined cell has rearranged, moving an atom of Au in Au by 4.5 Å and an atom of Pr in PrMg by 2.1 Å, and another search could end elsewhere.", "The crystals have begun to react or mix, and the values include that. These atoms have lost at least half of their shortest bonds to their own crystal, and are bonded to the other: 4 Au of Au (from Au to Mg) and 2 Pr of PrMg (from Mg to Au).", "In the joined cell, through much of the slab of PrMg, some distances between neighbours have changed by about 0.5 Å beyond any strain, so it may no longer have the structure that is named."]}, "run_times": ["structure search with the learned potential PET-MAD and D3 (84 atoms): 170 s on 16 vCPUs (Intel Xeon).", "r²SCAN+rVV10 relaxation of a slab in our DFT code, 4 runs (54 to 84 atoms): 52 to 709 s each on 16 vCPUs (AMD EPYC).", "r²SCAN+rVV10 single point of a slab in our DFT code, 3 runs (54 to 84 atoms): 176 to 189 s each on 16 vCPUs (AMD EPYC, Intel Xeon).", "r²SCAN+rVV10 relaxation of a slab in our DFT code, 2 runs (30 atoms): 94 to 97 s each on 16 vCPUs (AMD EPYC).", "r²SCAN+rVV10 single point of a slab in our DFT code, 2 runs (30 atoms): 52 to 82 s each on 16 vCPUs (AMD EPYC, Intel Xeon)."]}